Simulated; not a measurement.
{"formula": "Al2O3", "crystal": "Al2O3", "space_group": "R-3c", "property": "how much a point defect lowers the lattice thermal conductivity", "of": {"defect": "Mg between the atoms", "charge": 2, "unpaired_electrons": 0, "masses_amu": {"Mg": 24.3}, "1e20_per_cm3_as_percent_of_the_atoms": 0.085}, "series": ["Defects between the atoms in Al2O3, at a charge of +2, as scatterers of heat", "Mg between the atoms in Al2O3, at each charge, as a scatterer of heat", "Mg between the atoms in different crystals, at a charge of +2, as a scatterer of heat"], "method": {"programs": "VASP 6.6.1 for the forces, phono3py 4.13 for three-phonon scattering and the Boltzmann equation, FourPhonon 1.3 for four-phonon scattering, and our own scripts for the sum over the three lowest branches, isotope scattering (by Tamura's formula), relaxations, force constants and T-matrix", "steps": ["The defect's spin and starting structure were taken from a separate search of ours in VASP, among several structures.", "It was relaxed in r²SCAN in supercells of 80 and 160 sites, and from r²SCAN's structure in HSE06 and in PBEsol in 80, each at that method's own lattice constants, in a uniform background charge. Its distances and stretching constants are given for the large supercell in r²SCAN, and for the small one in the other two.", "In each of those, force constants were calculated for the guest and its first neighbours, and for any far-moved or spin-bearing atoms and their neighbours, by moves of ±0.02 Å, with symmetry used for equivalent atoms. In r²SCAN's small supercell that was done for the nearest 21 atoms, out to about the second neighbours, and every method takes the outer ones' part from there. HSE06 and PBEsol take the change from the small supercell to the large one from r²SCAN. Further out, to about 8 Å, the change in the force constants comes from the defect's strain and the pure crystal's third-order constants.", "Each phonon's rate of scattering is the T-matrix's, which holds to all orders for one defect in an endless crystal (after Mingo and others, 2010). It's averaged over the defect's orientations, multiplied by the concentration, and added to the phonon's other rates. A rate that is given for a frequency is a weighted mean over the phonons within about 12% of it, each scaled to it as the fourth power (or within about 20% and as the square, for the pure crystal's). So near a sharp resonance it can be far from the rate at that very frequency. Mass and bonds interfere, so their separate parts don't add up to the whole. A resonance here is a frequency at which one scattering channel's phase shift rises through an odd multiple of π/2, where that channel scatters as strongly as it can. It may be sharp or very broad, and is counted only if the shift goes on by at least 0.1π before it falls back. The shifts are found with the crystal's spectrum smoothed over about 0.2% of its highest frequency, so a resonance that needs a sharper feature of that spectrum, such as a flat band's edge, isn't counted. In 200 tests on coarser grids of frequencies and wavevectors, 96% gave the same result within 3%. In the others the lowest resonance moved by up to 60%, or was found on only one grid.", "The pure crystal was relaxed in each method, at 0 K and with no thermal expansion. HSE06's was relaxed in r²SCAN with the hybrid's change in the forces and stress added, as found in a supercell of 80 atoms.", "Its harmonic force constants come from moving each atom by ±0.02 Å, in r²SCAN in a supercell of 160 atoms. HSE06's and PBEsol's are those, plus the method's own difference from r²SCAN in 80 atoms. Each supercell has one k-point, away from Γ, and a cutoff of 420 eV. The dipoles' long-range part has VASP's Born charges in PBEsol, and the electronic permittivity in r²SCAN from our DFT code. It's multiplied by 1.01 in HSE06 and 0.92 in PBEsol, as fitted to their distant force constants.", "Its third- and fourth-order constants were fitted to the forces in small, randomly shaken supercells, in r²SCAN and in PBEsol. HSE06 has no fit of its own. It takes r²SCAN's, with the third order multiplied by 0.99, the ratio of the two methods' cubic forces in one shaken supercell.", "The conductivity is the lattice's alone, with three-phonon, four-phonon and natural isotope scattering, and is a mean over directions unless one is named. Relaxation times were summed over a mesh of 2,535 wavevectors, except in the three lowest branches, which our own script summed over 6,000 distinct ones that crowd towards Γ. There the three- and four-phonon rates are interpolated, with the three-phonon ones near Γ calculated on meshes two and four times as fine. For longer waves than were calculated, both are taken to fall as the square of the frequency. What the full solution of the Boltzmann equation adds to the relaxation times' result was taken from a mesh of 441 wavevectors, and the tunnelling between branches was added."], "known_error": "This method missed our pass mark against measurements at 300 K. For 11 impurities that give few free carriers, r²SCAN's added thermal resistivity is typically off by a factor of 1.6, either way, where the mark was 1.5. The worst three are off by 2.5 to 3, and the conductivity itself typically by 22%. Of 21 pairs of their samples that differ clearly, 15 are in the right order. A twelfth impurity gave no result. No oxide or interstitial is in that check. It's much worse for dopants that give free carriers. For five in Si, 3C-SiC and GaN, the measured added resistivity is typically four times r²SCAN's, and can be far more, probably because the carriers' own scattering is left out. So these values aren't those of a crystal with that many free carriers. The change in the force constants is cut off beyond the nearest atoms, in every method alike. Against r²SCAN's own forces for a frozen sound wave, on ten dopants, that put the bonds' part of the scattering off by about 10% in the middle of the acoustic band, and by a typical factor of 1.5 (2.7 at worst) at the lowest frequencies tested, either way. Against published calculations of 12 defects, r²SCAN's added resistivity is within 40% for nine. For three shallow dopants it's about two to four times smaller than theirs, which we haven't explained."}, "results": {"r²SCAN": {"mean_conductivity_at_300_K_without_free_carriers_W_per_m_K": {"pure": 38.8, "1e17 per cm³": 38.8, "1e18 per cm³": 38.7, "1e19 per cm³": 37.8, "1e20 per cm³": 31.8, "1e21 per cm³": 18.7}, "defects_per_cm3_that_lower_it_by": {"a tenth": 4.5e+19, "half": 8.8e+20}, "with_1e20_defects_per_cm3": {"fall_at_300_K_percent": 18, "added_thermal_resistivity_at_300_K_m_K_per_kW": 5.7, "conductivity_at_300_K_with_part_of_the_scattering_W_per_m_K": {"the change of the bonds alone, as if the guest had no mass": 31.9}, "other_conductivities_W_per_m_K": {"across c, at 300 K": {"pure": 38.9, "with_defects": 32.2}, "along c, at 300 K": {"pure": 38.7, "with_defects": 31.2}, "at 200 K": {"pure": 76.0, "with_defects": 55.9}, "at 400 K": {"pure": 26.5, "with_defects": 23.0}, "at 600 K": {"pure": 16.7, "with_defects": 15.3}, "with boundaries that limit free paths to 20 nm, at 300 K": {"pure": 13.3, "with_defects": 10.9}, "with boundaries that limit free paths to 100 nm, at 300 K": {"pure": 22.5, "with_defects": 17.7}, "with boundaries that limit free paths to 1000 nm, at 300 K": {"pure": 32.2, "with_defects": 25.6}}, "below_which_half_of_the_heat_is_carried_by_relaxation_times_at_300_K": {"frequency_THz": {"pure": 5.1}, "free_path_nm": {"pure": 53}}, "mean_scattering_rates_of_phonons_at_300_K_per_ns": {"2 THz": {"by_the_defects": 0.7, "by_their_bonds_alone": 0.65, "in_the_pure_crystal": 33}, "3 THz": {"by_the_defects": 3.6, "by_their_bonds_alone": 3.3, "in_the_pure_crystal": 75}, "4 THz": {"by_the_defects": 12, "by_their_bonds_alone": 11, "in_the_pure_crystal": 130}, "6 THz": {"by_the_defects": 110, "by_their_bonds_alone": 93, "in_the_pure_crystal": 260}, "8 THz": {"by_the_defects": 180, "by_their_bonds_alone": 170, "in_the_pure_crystal": 360}, "12 THz": {"by_the_defects": 190, "by_their_bonds_alone": 190, "in_the_pure_crystal": 350}}}, "lowest_resonance": {"frequency_THz": 7.3}, "the_guest's_neighbours": [{"to": "6 O", "distance_Å": 1.94, "stretching_constant_eV_per_Å2": 6.6}, {"to": "2 Al", "distance_Å": 2.27, "stretching_constant_eV_per_Å2": 10.9}], "principal_stiffnesses_against_moving_that_atom_alone_eV_per_Å2": {"Mg": [19.6, 19.6, 36.9]}}, "HSE06": {"mean_conductivity_at_300_K_without_free_carriers_W_per_m_K": {"pure": 36.7, "1e17 per cm³": 36.7, "1e18 per cm³": 36.6, "1e19 per cm³": 35.7, "1e20 per cm³": 30.2, "1e21 per cm³": 17.8}, "defects_per_cm3_that_lower_it_by": {"a tenth": 4.7e+19, "half": 9e+20}, "with_1e20_defects_per_cm3": {"fall_at_300_K_percent": 18, "added_thermal_resistivity_at_300_K_m_K_per_kW": 5.8, "conductivity_at_300_K_with_part_of_the_scattering_W_per_m_K": {"the change of the bonds alone, as if the guest had no mass": 30.3}, "other_conductivities_W_per_m_K": {"across c, at 300 K": {"pure": 36.7, "with_defects": 30.5}, "along c, at 300 K": {"pure": 36.6, "with_defects": 29.7}, "at 200 K": {"pure": 71.3, "with_defects": 52.7}, "at 400 K": {"pure": 25.2, "with_defects": 21.9}, "at 600 K": {"pure": 15.9, "with_defects": 14.6}, "with boundaries that limit free paths to 20 nm, at 300 K": {"pure": 12.9, "with_defects": 10.6}, "with boundaries that limit free paths to 100 nm, at 300 K": {"pure": 21.5, "with_defects": 17.0}, "with boundaries that limit free paths to 1000 nm, at 300 K": {"pure": 30.5, "with_defects": 24.4}}, "below_which_half_of_the_heat_is_carried_by_relaxation_times_at_300_K": {"frequency_THz": {"pure": 5.1}, "free_path_nm": {"pure": 51}}, "mean_scattering_rates_of_phonons_at_300_K_per_ns": {"2 THz": {"by_the_defects": 0.79, "by_their_bonds_alone": 0.73, "in_the_pure_crystal": 35}, "3 THz": {"by_the_defects": 4.0, "by_their_bonds_alone": 3.8, "in_the_pure_crystal": 80}, "4 THz": {"by_the_defects": 14, "by_their_bonds_alone": 13, "in_the_pure_crystal": 140}, "6 THz": {"by_the_defects": 130, "by_their_bonds_alone": 110, "in_the_pure_crystal": 280}, "8 THz": {"by_the_defects": 180, "by_their_bonds_alone": 180, "in_the_pure_crystal": 380}, "12 THz": {"by_the_defects": 190, "by_their_bonds_alone": 190, "in_the_pure_crystal": 380}}}, "lowest_resonance": {"frequency_THz": 7.3}, "the_guest's_neighbours": [{"to": "6 O", "distance_Å": 1.94, "stretching_constant_eV_per_Å2": 6.5}, {"to": "2 Al", "distance_Å": 2.28, "stretching_constant_eV_per_Å2": 10.8}], "principal_stiffnesses_against_moving_that_atom_alone_eV_per_Å2": {"Mg": [19.3, 19.3, 36.5]}}, "PBEsol": {"mean_conductivity_at_300_K_without_free_carriers_W_per_m_K": {"pure": 35.9, "1e17 per cm³": 35.9, "1e18 per cm³": 35.8, "1e19 per cm³": 35.0, "1e20 per cm³": 29.5, "1e21 per cm³": 17.3}, "defects_per_cm3_that_lower_it_by": {"a tenth": 4.6e+19, "half": 8.8e+20}, "with_1e20_defects_per_cm3": {"fall_at_300_K_percent": 18, "added_thermal_resistivity_at_300_K_m_K_per_kW": 6.0, "conductivity_at_300_K_with_part_of_the_scattering_W_per_m_K": {"the change of the bonds alone, as if the guest had no mass": 29.6}, "other_conductivities_W_per_m_K": {"across c, at 300 K": {"pure": 36.1, "with_defects": 30.0}, "along c, at 300 K": {"pure": 35.5, "with_defects": 28.6}, "at 200 K": {"pure": 69.5, "with_defects": 51.3}, "at 400 K": {"pure": 24.7, "with_defects": 21.4}, "at 600 K": {"pure": 15.6, "with_defects": 14.3}, "with boundaries that limit free paths to 20 nm, at 300 K": {"pure": 12.7, "with_defects": 10.4}, "with boundaries that limit free paths to 100 nm, at 300 K": {"pure": 21.2, "with_defects": 16.7}, "with boundaries that limit free paths to 1000 nm, at 300 K": {"pure": 29.9, "with_defects": 23.9}}, "below_which_half_of_the_heat_is_carried_by_relaxation_times_at_300_K": {"frequency_THz": {"pure": 5.0}, "free_path_nm": {"pure": 49}}, "mean_scattering_rates_of_phonons_at_300_K_per_ns": {"2 THz": {"by_the_defects": 0.81, "by_their_bonds_alone": 0.75, "in_the_pure_crystal": 36}, "3 THz": {"by_the_defects": 4.1, "by_their_bonds_alone": 3.9, "in_the_pure_crystal": 81}, "4 THz": {"by_the_defects": 14, "by_their_bonds_alone": 13, "in_the_pure_crystal": 140}, "6 THz": {"by_the_defects": 140, "by_their_bonds_alone": 110, "in_the_pure_crystal": 280}, "8 THz": {"by_the_defects": 180, "by_their_bonds_alone": 170, "in_the_pure_crystal": 360}, "12 THz": {"by_the_defects": 190, "by_their_bonds_alone": 200, "in_the_pure_crystal": 380}}}, "lowest_resonance": {"frequency_THz": 7.0}, "the_guest's_neighbours": [{"to": "6 O", "distance_Å": 1.95, "stretching_constant_eV_per_Å2": 6.1}, {"to": "2 Al", "distance_Å": 2.29, "stretching_constant_eV_per_Å2": 10.5}], "principal_stiffnesses_against_moving_that_atom_alone_eV_per_Å2": {"Mg": [18.2, 18.2, 35.0]}}}, "agreement": "At 300 K, 1e20 of these defects per cm³ lower the mean conductivity by 18% in r²SCAN, 18% in HSE06 and 18% in PBEsol. So the methods agree closely on the added resistivity, whose largest value is 1.06 times the smallest. The lowest resonance is at 7.3 THz in r²SCAN, 7.3 THz in HSE06 and 7.0 THz in PBEsol.", "structure": {"host": {"cell_in_Å": {"r²SCAN": {"a": 4.754, "c": 12.98}, "HSE06": {"a": 4.751, "c": 12.973}, "PBEsol": {"a": 4.773, "c": 13.008}}, "sites_in_r²SCAN": [["Al", "12c", 0.0, 0.0, 0.1482], ["O", "18e", 0.3063, 0.0, 0.25]], "starting_structure": "a measured one from the Crystallography Open Database"}, "the_guest's_place_in_r²SCAN_as_fractions_of_the_cell": [0.667, 0.333, 0.333], "nearby_atoms_in_r²SCAN_in_Å_from_the_guest_with_x_along_a_and_y_in_the_plane_of_a_and_b": [["Mg", 0.0, 0.0, 0.0], ["O", 0.85, 1.34, 1.12], ["O", -1.59, 0.07, 1.12], ["O", 0.74, -1.41, 1.12], ["O", -0.85, -1.34, -1.12], ["O", -0.74, 1.41, -1.12], ["O", 1.59, -0.07, -1.12], ["Al", 0.0, 0.0, 2.27], ["Al", 0.0, 0.0, -2.27], ["Al", 2.44, 1.41, -0.26], ["Al", -2.43, 1.41, -0.26], ["Al", 0.0, -2.81, -0.26], ["Al", -2.44, -1.41, 0.26], ["Al", 0.0, 2.81, 0.26], ["Al", 2.43, -1.41, 0.26]]}, "notes": {"on all the methods": ["These values are for this defect alone, spread at random, with no clusters or precipitates. The higher concentrations may be far more than the crystal can dissolve.", "A charged defect comes with free carriers or with other defects that balance its charge, and their own scattering is left out, as is any heat that carriers conduct. For a shallow dopant, the free carriers can scatter more than the dopant does.", "The charge's pull on the ions is included only within the supercell. In 16 tests in r²SCAN, carrying it on to 11 Å by Coulomb's law typically raised the added resistivity by about 10% (from −4 to +21%), so it's probably a little low here, unless other charges screen that pull. The rates at the lowest frequencies typically rose by half, and at most nearly threefold, while some others fell. In 56 more tests it moved the lowest resonance by over 10% in about a tenth, and at most by a factor of two.", "Spin–orbit coupling is left out.", "In r²SCAN, the added resistivity at 1e20 per cm³ changes by 0.29% without the finest mesh of wavevectors, by relaxation times, and by 0.9% if the second neighbours' own force constants come from the strain alone.", "One of the pure crystal's shear moduli can be found from its long waves in two ways, which elasticity requires to agree. As speeds of sound, they differ by 7% in r²SCAN, probably from errors in the supercell's most distant force constants. ", "The pure crystal's own force constants and scattering rates were calculated once beforehand, in 304 core-hours, which the runs below leave out.", "VASP prints its BRMIX warning once in a charged cell's first, rough run, since that starts from neutral atoms' density. That one is harmless."]}, "run_times": ["r²SCAN relaxation in VASP, 2 runs (81 to 161 atoms): 414 to 628 s each on 16 vCPUs (AMD EPYC).", "r²SCAN force constants in VASP, 3 runs (81 to 161 atoms): 1,044 to 2,342 s each on 16 vCPUs (AMD EPYC).", "the change in the force constants, and the supercell's stability, 4 runs: 2 s each on 4 vCPUs (AMD EPYC, Intel Xeon).", "the T-matrix, and the Boltzmann equation in phono3py, 3 runs: 194 to 267 s each on 16 vCPUs (AMD EPYC, Intel Xeon).", "the scattering's phase shifts, for any resonances, 3 runs: 77 to 86 s each on 16 vCPUs (AMD EPYC, Intel Xeon).", "HSE06 relaxation in VASP (81 atoms): 413 s on 16 vCPUs (AMD EPYC).", "HSE06 force constants in VASP, 2 runs (81 atoms): 759 to 3,028 s each on 16 vCPUs (AMD EPYC, Intel Xeon).", "PBEsol relaxation in VASP (81 atoms): 56 s on 16 vCPUs (Intel Xeon).", "PBEsol force constants in VASP (81 atoms): 577 s on 16 vCPUs (Intel Xeon)."]}